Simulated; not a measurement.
{"formula": "CoAl", "space_group": "Pm-3m", "property": "the thermal expansion, the Grüneisen parameter, and the volume and bulk modulus when warm", "method": {"name": "quasi-harmonic phonons, starting from the crystal as relaxed in r²SCAN", "program": "The DFT code; the learned potential PET-OMAD; the learned potential PET-MAD; the learned potential PET-OMat", "settings": {"functional": "PBEsol", "axes": false}, "run_in": "PBEsol", "by_quantity": ["bulk modulus: PBEsol, Reuss's bound at 300 K, on the crystal relaxed again in that", "Grüneisen parameter, linear thermal expansion: PBEsol, quasi-harmonic to first order, at 300 K, on the crystal relaxed again in that", "heat capacity: PBEsol, quasi-harmonic to first order, at constant pressure, with the electrons' part, if any, at 300 K, on the crystal relaxed again in that", "mean linear thermal expansion: PBEsol, quasi-harmonic to first order, on the crystal relaxed again in that"], "in_general": "Phonons at a few wavevectors are calculated with the crystal pulled and pushed, after relaxing it in the chosen functional. Grüneisen's relation gives the expansion, at the volume of 0 K. Further anharmonicity and magnetic disorder are left out. For 50 simple crystals at 300 K, PBEsol and r²SCAN were typically 5–10% off measurement, and one time in ten a quarter off (Adachi, 2009; Corruccini and Gniewek, 1961; others). The DFT code gives the forces and stresses. Our own scripts take the compliance and the phonons by finite differences, and sum over the modes. Learned potentials, on structures that they relaxed, usually guide the choice of wavevectors and swelling.", "caveats": ["Learned potentials only chose its wavevectors and screened its stability.", "This first-order formula was chosen here over the full quasi-harmonic one because it matched measured expansions better, and this crystal may have been among those compared."]}, "structure": {"cell": {"a": 2.834}, "sites": [["Co", "1a", 0, 0, 0], ["Al", "1b", 0.5, 0.5, 0.5]], "relaxed_in": "r²SCAN", "starting_structure": "a calculated one from the Open Quantum Materials Database"}, "values": {"mean_linear_thermal_expansion_at_300_K_by_PBEsol_in_10⁻⁶/K": 9.4, "mean_linear_thermal_expansion_from_300_to_1000_K_by_PBEsol_in_10⁻⁶/K": 10.6, "mean_Grüneisen_parameter_at_300_K_by_PBEsol": 1.67, "thermal_pressure_coefficient_at_300_K_by_PBEsol_in_MPa/K": 5.33, "Reuss_bulk_modulus_at_300_K_by_PBEsol_in_GPa": "185.3 (and 193.0 at 0 K without vibrations)", "heat_capacity_at_constant_pressure_at_300_K_by_PBEsol_in_J/(K·mol_of_atoms)": 22.1, "volume_at_300_K_with_vibrations_by_PBEsol_in_Å³_per_atom": "11.37 (and 11.24 without them)", "mean_linear_thermal_expansion_at_300_K_in_the_full_quasi-harmonic_approximation_by_PBEsol_in_10⁻⁶/K": 9.8, "share_of_the_positive_part_of_the_expansion_at_300_K_that_modes_with_a_negative_Grüneisen_parameter_cancel_by_PBEsol_in_%": 0}, "notes_on_the_results": {"notes": ["Thermal expansion, quasi-harmonic to first order, in the DFT code with PBEsol, after relaxing the crystal again in that method, to 11.24 Å³ per atom. There it has lost its moments, so these are the phonons of another electronic state. The phonons are frozen waves at 5 special wavevectors, in supercells of up to 8 atoms, with the crystal pulled and pushed by up to 0.8%. The wavevectors were chosen by the learned potentials PET-OMAD and PET-MAD, which give 9.8 and 10.3 × 10⁻⁶/K for the mean coefficient, on structures that the potentials relaxed and DFT didn't. In our tests such a set typically missed a denser one's mean coefficient by 1%, and one time in ten by 4%.", "At 300 K the mean linear coefficient is 9.4 × 10⁻⁶/K. The mean coefficient is 3.8 at 100 K, 7.9 at 200 K, 10.1 at 400 K, 10.5 at 500 K, 10.9 at 700 K, 11.2 at 1000 K and 11.4 at 1300 K, and averages 10.6 from 300 to 1000 K. The modes and the stiffness are kept as at 0 K, so a real crystal's coefficient usually rises further when hot.", "At 300 K the coefficient is the mean Grüneisen parameter, 1.67, times the heat capacity, 3.19 J/(K cm³), over three times the bulk modulus, 188.6 GPa by Reuss's bound, all at the volume that zero-point motion gives at 0 K. The first two multiply to the thermal pressure coefficient, by which the pressure rises at fixed volume: 5.33 MPa/K. The full quasi-harmonic approximation, which lets the crystal soften as it swells and here, as a simplification, takes each frequency as a straight line in the strain, gives 9.8 × 10⁻⁶/K, which is no surer.", "The lower half of the modes, at 200 cm⁻¹ on average and with 86% of their kinetic energy on Co, have a Grüneisen parameter of 1.64, and add 4.9 × 10⁻⁶/K to the mean coefficient. For the upper half (350 cm⁻¹, 86% on Al) those are 1.70 and 4.4. In our test, a finer set of wavevectors typically moved such a parameter by under 0.1, but by up to 0.4, and a frequency by up to 6%. The electrons add 0.2 × 10⁻⁶/K to the mean coefficient. No mode at these wavevectors has a negative Grüneisen parameter.", "Zero-point motion changes the static crystal's volume by +0.64%, and warming to 300 K by a further +0.48%, which makes 11.37 Å³ per atom. That takes the bulk modulus from the static crystal's 193.0 GPa to 185.3. The heat capacity at 300 K is 21.7 J/(K·mol of atoms) at constant volume, and 22.1 at constant pressure. Of each, 0.3 is the electrons'.", "The calculated modes' frequencies follow, in cm⁻¹ at the volume of 0 K, with each one's Grüneisen parameter under an even pressure in brackets. At q = (1/4, 0, 0), which stands for 12.5% of the zone: 2 × 135 (1.50), 185 (1.78), 2 × 320 (1.73), 379 (1.66). At q = (1/4, 1/4, 0), which stands for 25.0% of the zone: 141 (1.42), 176 (1.50), 232 (1.82), 308 (1.69), 355 (1.55), 364 (1.84). At q = (1/2, 1/4, 0), which stands for 25.0% of the zone: 205 (1.64), 209 (1.49), 223 (1.60), 289 (1.58), 356 (1.80), 395 (1.72). At q = (1/2, 1/4, 1/4), which stands for 25.0% of the zone: 207 (1.57), 219 (1.50), 222 (2.03), 332 (1.58), 353 (1.83), 387 (1.74). At q = (1/2, 1/2, 1/4), which stands for 12.5% of the zone: 2 × 217 (1.77), 234 (1.89), 330 (1.58), 2 × 382 (1.76). Here q is in the reciprocal axes of the conventional cell.", "In DFT the crystal is stable at the wavevectors that were calculated, near the volume that zero-point motion gives it, and hasn't been tested elsewhere. The electrons are smeared by 0.25 eV, which can hide an instability that comes from states near the Fermi level. The crystal is stable throughout the zone in the learned potentials PET-OMAD, PET-MAD and PET-OMat, on structures that the potentials relaxed and DFT didn't. Left out are defects, melting and other changes of phase, and any anharmonicity beyond the modes' shift with strain."], "on_the_method": {"caveats": ["The wavevectors were chosen by the learned potentials PET-OMAD and PET-MAD, which give 9.8 and 10.3 × 10⁻⁶/K for the mean coefficient, on structures that the potentials relaxed and DFT didn't. In our tests such a set typically missed a denser one's mean coefficient by 1%, and one time in ten by 4%.", "For the upper half (350 cm⁻¹, 86% on Al) those are 1.70 and 4.4. In our test, a finer set of wavevectors typically moved such a parameter by under 0.1, but by up to 0.4, and a frequency by up to 6%."]}}, "run_times": {"this_calculation": ["PBEsol single point, 17 runs: from 3 s (4 atoms, 180 k-points, spin-polarised) to 15 s (8 atoms, 336 k-points) on 4 vCPUs (AMD EPYC), summing to 2.5 min.", "PBEsol relaxation, 2 runs (4 atoms): 4 s (784 k-points, 6 steps) and 10 s (4,608 k-points, 4 steps) on 4 vCPUs (AMD EPYC).", "PBEsol relaxation, 2 runs (4 atoms, 4,608 k-points, spin-polarised, 2 steps): 5 to 7 s each on 16 vCPUs (AMD EPYC).", "The learned potential PET-OMAD, relaxation, and quasi-harmonic phonons in supercells (2-atom unit cell): 23 s on 4 vCPUs (AMD EPYC).", "The learned potential PET-MAD, relaxation, and quasi-harmonic phonons in supercells (2-atom unit cell): 31 s on 4 vCPUs (AMD EPYC).", "The learned potential PET-OMat, relaxation, and quasi-harmonic phonons in supercells (2-atom unit cell): 24 s on 4 vCPUs (AMD EPYC).", "Together these used 20 vCPU-minutes."]}}